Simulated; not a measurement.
{"formula": "(C6H8N2)(C6I2F4)", "space_group": "P-1", "property": "orbital make-up of the electronic states", "method": {"name": "r²SCAN+rVV10, with Löwdin's projections of the states", "program": "our DFT code", "known_error": "In our tests on 61 crystals, our DFT code and VASP agreed within 0.05 eV on a centre and 1 point on a share nine times in ten, but another choice of orbitals often changes a share by 10 to 60% of itself, and typically moves a centre by 0.1 eV, or by 0.3 for an early metal's d and 0.7 for a metal's p."}, "notes": ["Our DFT code projects the states on free atoms' orbitals, made orthogonal by Löwdin's method, and our own script averages over energy, so counts and shares are approximate.", "A shell's centre is the mean energy of the middle 80% of its filled states, over all its element's atoms, and its marks are the means around their 10% and 90% points. Its count includes its share of the bonds, so a formally empty shell has one too.", "Energies are from the valence-band top, and states are counted down to −12 eV. A shell may have gaps between its marks, so its centre is a mean and needn't be a level. Weight in a distant band can pull a mark far out, and the centre too.", "The shares of the highest filled and the lowest empty state are means over any states that are degenerate with them. Those within 0.3 eV can differ, since a flatter band nearby can outweigh that state.", "The rest of the states lies in shells that aren't named, such as most elements' outer s, or in no orbital, as between the atoms.", "These states are calculated without spin–orbit coupling, which would split I 5p.", "The remaining notes are on the crystal's structure and ground state.", "In a crystal of molecules, the gap in r²SCAN+rVV10 was typically 35 to 45% narrower than by G₀W₀ in our tests."], "caution": "Some of these results are doubtful; see the notes after them.", "structure": {"cell": {"a": 5.631, "b": 6.224, "c": 10.227, "alpha": 85.41, "beta": 76.67, "gamma": 77.61}, "sites": [["C", "2i", 0.0625, 0.2841, 0.0427], ["C", "2i", 0.0816, 0.1625, 0.5464], ["C", "2i", 0.1297, 0.9141, 0.3843], ["C", "2i", 0.1745, 0.5971, 0.905], ["C", "2i", 0.1739, 0.3354, 0.6015], ["C", "2i", 0.2337, 0.38, 0.9497], ["H", "2i", 0.0265, 0.4322, 0.6753], ["H", "2i", 0.2352, 0.8449, 0.2891], ["H", "2i", 0.2494, 0.4449, 0.5214], ["H", "2i", 0.3249, 0.2585, 0.6513], ["N", "2i", 0.2097, 0.0739, 0.4296], ["I", "2i", 0.4308, 0.7381, 0.7596], ["F", "2i", 0.1318, 0.0748, 0.0823], ["F", "2i", 0.4602, 0.2577, 0.9039]], "relaxed_in": "r²SCAN+rVV10", "starting_structure": "a measured one from the Crystallography Open Database"}, "values": {"filled_shells": {"C 2p": {"electrons_per_atom": 2.6, "centre_eV": -5.28, "lower_mark_eV": -10.0, "upper_mark_eV": -0.9}, "H 1s": {"electrons_per_atom": 0.7, "centre_eV": -5.4, "lower_mark_eV": -10.7, "upper_mark_eV": -3.2}, "N 2p": {"electrons_per_atom": 3.6, "centre_eV": -4.11, "lower_mark_eV": -9.7, "upper_mark_eV": -0.8}, "I 5p": {"electrons_per_atom": 4.8, "centre_eV": -1.51, "lower_mark_eV": -4.5, "upper_mark_eV": -0.3}, "F 2p": {"electrons_per_atom": 5.2, "centre_eV": -6.12, "lower_mark_eV": -9.3, "upper_mark_eV": -3.3}}, "shares_within_0.3_eV_of_the_valence_band_top_percent": {"I 5p": 50, "C 2p": 41, "F 2p": 7, "N 2p": 1, "the rest": 1}, "shares_within_0.3_eV_of_the_conduction_band_bottom_percent": {"N 2p": 51, "C 2p": 39, "H 1s": 2, "I 5p": 1, "the rest": 5}, "shares_of_the_highest_filled_state_percent": {"I 5p": 51, "C 2p": 40, "F 2p": 6, "N 2p": 1, "the rest": 1}, "shares_of_the_lowest_empty_state_percent": {"N 2p": 51, "C 2p": 39, "H 1s": 3, "I 5p": 1, "the rest": 6}}, "ground_state": {"method": "r²SCAN+rVV10", "program": "our DFT code", "energy_above_hull_meV_per_atom": 361, "magnetic_order": "none"}, "notes_on_the_results": {"notes": ["What a shell has below the lowest energy that is counted, as in the 2s bands of N, O and F, is left out, so its count can be short. That limit may run through a band here, so the marks and centres of H 1s may depend on it."]}, "run_times": {"this_property": ["Our DFT code, r²SCAN+rVV10 single point with density of states (28 atoms, 60 k-points, 594-point k-mesh for the density of states): 58 s on 16 vCPUs (AMD EPYC)."]}}